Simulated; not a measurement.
{"formula": "MgTi3Zn6", "space_group": "P2_1/m", "property": "orbital make-up of the electronic states", "method": {"name": "r²SCAN, with Löwdin's projections of the states", "program": "our DFT code", "known_error": "In our tests on 61 crystals, our DFT code and VASP agreed within 0.05 eV on a centre and 1 point on a share nine times in ten, but another choice of orbitals often changes a share by 10 to 60% of itself, and typically moves a centre by 0.1 eV, or by 0.3 for an early metal's d and 0.7 for a metal's p."}, "notes": ["Our DFT code projects the states on free atoms' orbitals, made orthogonal by Löwdin's method, and our own script averages over energy, so counts and shares are approximate.", "A shell's centre is the mean energy of the middle 80% of its filled states, over all its element's atoms, and its marks are the means around their 10% and 90% points. Its count includes its share of the bonds, so a formally empty shell has one too.", "In our tests against measurement (in arXiv:1505.05245 and arXiv:2007.11150), r²SCAN put the d states of Zn and Cd 1.6 to 3.2 eV too high.", "Energies are from the Fermi level, and states are counted down to −17 eV. A shell may have gaps between its marks, so its centre is a mean and needn't be a level. Weight in a distant band can pull a mark far out, and the centre too.", "Densities of states are of both spins, and are converged to about 5%, except beside narrow peaks and in dips. Those at the Fermi level are averaged over about 0.1 eV, so beside a steep edge they take in its tail.", "The rest of the states lies in shells that aren't named, such as most elements' outer s, or in no orbital, as between the atoms. Most metals' empty p shells aren't projected on, so their neighbours' counts and shares take in part of that weight.", "The remaining notes are on the crystal's structure and ground state.", "r²SCAN can give a metal moments that are too large, or that the real one lacks, and can choose the wrong order."], "values": {"filled_shells": {"Ti 3d": {"electrons_per_atom": 3.3, "centre_eV": -1.56, "lower_mark_eV": -4.4, "upper_mark_eV": -0.3}, "Zn 3d": {"electrons_per_atom": 10.0, "centre_eV": -7.57, "lower_mark_eV": -8.0, "upper_mark_eV": -7.2}}, "states_at_the_fermi_level_per_eV_per_atom": 0.35, "mean_states_per_eV_per_atom_in_ranges_from_the_fermi_level": {"−1.5 to 0 eV": 0.56, "−0.3 to 0 eV": 0.42, "0 to 0.3 eV": 0.33, "0 to 1.5 eV": 0.6}, "shares_at_the_fermi_level_percent": {"Ti 3d": 68, "Zn 3d": 2, "the rest": 31}, "states_at_the_fermi_level_per_eV_per_atom_of_its_element": {"Ti 3d": 0.8, "Zn 3d": 0.009}}, "structure": {"cell": {"a": 8.402, "b": 4.069, "c": 9.025, "beta": 95.01}, "sites": [["Mg", "2e", 0.0527, 0.25, 0.3898], ["Ti", "2e", 0.2525, 0.25, 0.9868], ["Ti", "2e", 0.4463, 0.25, 0.5934], ["Ti", "2e", 0.6502, 0.25, 0.2077], ["Zn", "2e", 0.1482, 0.25, 0.6954], ["Zn", "2e", 0.3465, 0.25, 0.2884], ["Zn", "2e", 0.5571, 0.25, 0.8978], ["Zn", "2e", 0.7531, 0.25, 0.5091], ["Zn", "2e", 0.8534, 0.25, 0.8111], ["Zn", "2e", 0.9519, 0.25, 0.0957]], "relaxed_in": "r²SCAN", "starting_structure": "a calculated one from the Alexandria database"}, "ground_state": {"method": "r²SCAN", "program": "our DFT code", "energy_above_hull_meV_per_atom": 86, "magnetic_order": "antiferromagnetic"}, "notes_on_the_results": {"notes": ["Within 1.5 eV of the Fermi level the density of states, per eV and atom and averaged over about 0.1 eV, is highest (0.88) at the upper end of that range. Within 1.5 eV of the Fermi level it is lowest (0.33) at +0.15 eV."]}, "run_times": {"this_property": ["Our DFT code, r²SCAN single point with density of states (40 atoms, 135 k-points, 512-point k-mesh for the density of states, spin-polarised): 8.0 min on 16 vCPUs (AMD EPYC)."]}}